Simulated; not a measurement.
{"series": "v_S in monolayer MoS₂", "what_changes": "the biaxial strain", "about": "These values are gathered from the members' own records, and the series may have further members that aren't given here. A pair of members is compared in the methods that have both. The methods disagree on it if two put it in opposite orders, each by more than any stated margin, and it's otherwise too close to tell if one is within that margin. Signs are counted likewise. A percentage is null where the mean size is within the margin. Agreement between methods doesn't show that they're right.", "quantities": [{"quantity": "the neutral defect's formation energy, with every element from its own phase, in eV", "methods_and_checks": ["Plane-wave DFT, of single defects or pairs in free-standing monolayers, in cells of 72 to 252 sites at Γ, with no spin–orbit coupling. Each charge's lowest shape and spin was searched for, and charged cells are corrected to a lone defect. HSE06, r²SCAN+rVV10 and rev-vdW-DF2 are relaxed on their own lattices. The screened hybrid, whose exact exchange follows the sheet's screening, is a single point on HSE06's structure. X_Y is X on a site of Y, v a vacancy, ad an adatom and i an interstitial. The levels missed their lab check, by about 15% of the gap against 12 that were measured on substrates, and ordered those no better than chance. HSE06's type of doping was right in 24 of 26 cases. No formation energy was checked against a measurement."], "members": [{"member": "-2%", "HSE06": 2.55, "r²SCAN+rVV10": 2.61, "rev-vdW-DF2": 2.5}, {"member": "0%", "HSE06": 2.91, "r²SCAN+rVV10": 2.96, "rev-vdW-DF2": 2.83}, {"member": "+2%", "HSE06": 3.21, "r²SCAN+rVV10": 3.24, "rev-vdW-DF2": 3.09}, {"member": "+4%", "HSE06": 3.43, "r²SCAN+rVV10": 3.45, "rev-vdW-DF2": 3.29}], "agreement": {"margin": 0.1, "all methods": {"on_each_member's_sign": {"agree": 4, "disagree": 0}, "on_each_pair's_order": {"agree": 6, "disagree": 0}}, "r²SCAN+rVV10 against HSE06": {"on_each_member's_sign": {"agree": 4, "disagree": 0}, "on_each_pair's_order": {"agree": 6, "disagree": 0}, "mean_difference": 0.04, "mean_absolute_difference_as_percent_of_the_mean_size": 1.3, "mean_absolute_difference_in_changes_between_members_as_percent_of_their_mean_size": 4.8}, "rev-vdW-DF2 against HSE06": {"on_each_member's_sign": {"agree": 4, "disagree": 0}, "on_each_pair's_order": {"agree": 6, "disagree": 0}, "mean_difference": -0.0975, "mean_absolute_difference_as_percent_of_the_mean_size": 3.2, "mean_absolute_difference_in_changes_between_members_as_percent_of_their_mean_size": 10.5}}}, {"quantity": "the (+1/0) level, in eV above the middle of each method's own gap", "methods_and_checks": ["Plane-wave DFT, of single defects or pairs in free-standing monolayers, in cells of 72 to 252 sites at Γ, with no spin–orbit coupling. Each charge's lowest shape and spin was searched for, and charged cells are corrected to a lone defect. HSE06, r²SCAN+rVV10 and rev-vdW-DF2 are relaxed on their own lattices. The screened hybrid, whose exact exchange follows the sheet's screening, is a single point on HSE06's structure. X_Y is X on a site of Y, v a vacancy, ad an adatom and i an interstitial. The levels missed their lab check, by about 15% of the gap against 12 that were measured on substrates, and ordered those no better than chance. HSE06's type of doping was right in 24 of 26 cases. No formation energy was checked against a measurement."], "members": [{"member": "-2%", "note": "HSE06's gap is 2.50 eV.", "HSE06": -1.54, "screened hybrid": -1.49, "r²SCAN+rVV10": -1.41}, {"member": "0%", "note": "HSE06's gap is 2.22 eV.", "HSE06": -1.26, "screened hybrid": -1.24}, {"member": "+2%", "note": "HSE06's gap is 1.75 eV.", "HSE06": -1.05, "screened hybrid": -1.07}, {"member": "+4%", "note": "HSE06's gap is 1.29 eV. At the charge +1 the carrier is lower when spread over the cell in HSE06 and r²SCAN+rVV10, where a higher state that holds it is counted.", "HSE06": -0.99, "screened hybrid": -1.14, "r²SCAN+rVV10": -1.01, "rev-vdW-DF2": -1.27}], "agreement": {"margin": 0.1, "all methods": {"on_each_member's_sign": {"agree": 4, "disagree": 0}, "on_each_pair's_order": {"agree": 4, "disagree": 0, "too_close_to_tell": 2}}, "screened hybrid against HSE06": {"on_each_member's_sign": {"agree": 4, "disagree": 0}, "on_each_pair's_order": {"agree": 4, "disagree": 0, "too_close_to_tell": 2}, "mean_difference": -0.025, "mean_absolute_difference_as_percent_of_the_mean_size": 5.0, "mean_absolute_difference_in_changes_between_members_as_percent_of_their_mean_size": 34.4}, "r²SCAN+rVV10 against HSE06": {"on_each_member's_sign": {"agree": 2, "disagree": 0}, "on_each_pair's_order": {"agree": 1, "disagree": 0}, "mean_difference": 0.055, "mean_absolute_difference_as_percent_of_the_mean_size": 5.9, "mean_absolute_difference_in_changes_between_members_as_percent_of_their_mean_size": 27.3}}}, {"quantity": "the (0/-1) level, in eV above the middle of each method's own gap", "methods_and_checks": ["Plane-wave DFT, of single defects or pairs in free-standing monolayers, in cells of 72 to 252 sites at Γ, with no spin–orbit coupling. Each charge's lowest shape and spin was searched for, and charged cells are corrected to a lone defect. HSE06, r²SCAN+rVV10 and rev-vdW-DF2 are relaxed on their own lattices. The screened hybrid, whose exact exchange follows the sheet's screening, is a single point on HSE06's structure. X_Y is X on a site of Y, v a vacancy, ad an adatom and i an interstitial. The levels missed their lab check, by about 15% of the gap against 12 that were measured on substrates, and ordered those no better than chance. HSE06's type of doping was right in 24 of 26 cases. No formation energy was checked against a measurement."], "members": [{"member": "-2%", "note": "HSE06's gap is 2.50 eV.", "HSE06": 0.6, "screened hybrid": 0.64, "r²SCAN+rVV10": 0.65, "rev-vdW-DF2": 0.73}, {"member": "0%", "note": "HSE06's gap is 2.22 eV.", "HSE06": 0.64, "screened hybrid": 0.69, "r²SCAN+rVV10": 0.68, "rev-vdW-DF2": 0.74}, {"member": "+2%", "note": "HSE06's gap is 1.75 eV.", "HSE06": 0.54, "screened hybrid": 0.6, "r²SCAN+rVV10": 0.58, "rev-vdW-DF2": 0.7}, {"member": "+4%", "note": "HSE06's gap is 1.29 eV.", "HSE06": 0.33, "screened hybrid": 0.45, "r²SCAN+rVV10": 0.43, "rev-vdW-DF2": 0.62}], "agreement": {"margin": 0.1, "all methods": {"on_each_member's_sign": {"agree": 4, "disagree": 0}, "on_each_pair's_order": {"agree": 2, "disagree": 0, "too_close_to_tell": 4}}, "screened hybrid against HSE06": {"on_each_member's_sign": {"agree": 4, "disagree": 0}, "on_each_pair's_order": {"agree": 3, "disagree": 0, "too_close_to_tell": 3}, "mean_difference": 0.0675, "mean_absolute_difference_as_percent_of_the_mean_size": 12.8, "mean_absolute_difference_in_changes_between_members_as_percent_of_their_mean_size": 25.3}, "r²SCAN+rVV10 against HSE06": {"on_each_member's_sign": {"agree": 4, "disagree": 0}, "on_each_pair's_order": {"agree": 3, "disagree": 0, "too_close_to_tell": 3}, "mean_difference": 0.0575, "mean_absolute_difference_as_percent_of_the_mean_size": 10.9, "mean_absolute_difference_in_changes_between_members_as_percent_of_their_mean_size": 19.2}, "rev-vdW-DF2 against HSE06": {"on_each_member's_sign": {"agree": 4, "disagree": 0}, "on_each_pair's_order": {"agree": 2, "disagree": 0, "too_close_to_tell": 4}, "mean_difference": 0.17, "mean_absolute_difference_as_percent_of_the_mean_size": 32.2, "mean_absolute_difference_in_changes_between_members_as_percent_of_their_mean_size": 60.6}}}]}